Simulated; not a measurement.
{"formula": "Sr2Sc2O5", "space_group": "C2/m", "property": "Seebeck coefficient against doping and temperature", "of": {"carriers": "holes"}, "method": {"name": "Boltzmann equation at a constant relaxation time, on r²SCAN's bands with spin–orbit coupling", "program": "The DFT code and BoltzTraP2 26.3.1", "known_error": "In our only tests with gaps over 1 eV in r²SCAN, on three oxides and TiCoSb, whose gaps reach 2.2 eV, it fell short of all 14 measured coefficients, typically by a third."}, "notes": ["BoltzTraP2 interpolated the bands from 280 k-points that symmetry leaves distinct, and misses further points near the edges by about 1 meV.", "Each mass is that of one parabolic band with as many holes and the same conductivity or Seebeck coefficient.", "The values without an axis are for grains of all orientations side by side. In so low a symmetry the axes are the conductivity's principal ones, which are found anew at each doping and temperature.", "While one sign of carrier conducts, the coefficient depends on how the relaxation time changes with energy, and not on its length. The second set of values has scattering in proportion to the density of states, which in doped crystals missed measurements by more, nearly always falling short, and sometimes had the wrong sign.", "Doping only moves the Fermi level in the static crystal's bands, which is crude at 10²¹ per cm³. Phonon drag and polarons are left out, and whether the crystal can be so doped or so heated isn't calculated.", "The remaining notes are on the crystal's structure and ground state.", "The gap in r²SCAN is typically 20 to 30% too narrow, by our tests."], "caution": "Some of these results are doubtful; see the notes after them.", "structure": {"cell": {"a": 11.486, "b": 4.15, "c": 6.101, "beta": 114.1}, "sites": [["Sr", "4i", 0.3861, 0, 0.6888], ["Sc", "4i", 0.1429, 0, 0.8654], ["O", "2a", 0, 0, 0], ["O", "4i", 0.1483, 0, 0.5502], ["O", "4i", 0.3387, 0, 0.0712]], "relaxed_in": "r²SCAN", "starting_structure": "a calculated one from the Alexandria database"}, "values": {"net_doping_per_cm3": [1e+18, 1e+19, 1e+20, 1e+21], "seebeck_coefficient_microvolt_per_K": {"300 K": [634, 437, 248, 102], "600 K": [744, 546, 350, 168], "900 K": [804, 606, 409, 218]}, "seebeck_coefficient_with_scattering_by_density_of_states_microvolt_per_K": {"300 K": [553, 356, 168, 33], "600 K": [659, 460, 265, 88], "900 K": [724, 526, 329, 140]}, "seebeck_coefficient_by_axis_microvolt_per_K": {"best conducting": {"300 K": [635, 437, 248, 100], "600 K": [738, 540, 344, 159], "900 K": [791, 592, 395, 202]}, "second": {"300 K": [626, 428, 240, 96], "600 K": [746, 548, 352, 177], "900 K": [827, 629, 432, 247]}, "third": {"300 K": [646, 449, 264, 130], "600 K": [793, 595, 400, 222], "900 K": [860, 661, 464, 272]}}, "conductivity_over_relaxation_time_1e18_per_ohm_m_s": {"300 K": [0.017, 0.17, 1.6, 13], "600 K": [0.012, 0.12, 1.1, 9.8], "900 K": [0.008, 0.08, 0.79, 7.1]}, "conductivity_over_relaxation_time_by_axis_1e18_per_ohm_m_s": {"best conducting": {"300 K": [0.039, 0.39, 3.8, 32], "600 K": [0.027, 0.27, 2.6, 22], "900 K": [0.018, 0.18, 1.7, 15]}, "second": {"300 K": [0.0073, 0.072, 0.7, 5.4], "600 K": [0.0049, 0.049, 0.48, 4.0], "900 K": [0.0035, 0.035, 0.35, 3.2]}, "third": {"300 K": [0.0037, 0.037, 0.36, 3.5], "600 K": [0.0033, 0.033, 0.33, 3.2], "900 K": [0.0029, 0.029, 0.29, 2.9]}}, "fermi_level_below_the_valence_band_top_eV": {"300 K": [-0.12, -0.06, 0.0, 0.1], "600 K": [-0.32, -0.2, -0.08, 0.06], "900 K": [-0.55, -0.37, -0.19, 0.0]}, "conductivity_mass_in_electron_masses": {"300 K": [1.7, 1.7, 1.7, 2.1], "600 K": [2.4, 2.4, 2.5, 2.9], "900 K": [3.5, 3.5, 3.6, 4.0]}, "seebeck_mass_in_electron_masses": {"300 K": [3.0, 3.0, 3.1, 3.7], "600 K": [3.5, 3.5, 3.5, 3.6], "900 K": [3.7, 3.7, 3.7, 3.7]}, "highest_power_factor_over_relaxation_time_1e10_W_per_m_K2_s": {"300 K": 15, "600 K": 28, "900 K": 34}, "doping_at_that_power_factor_per_cm3": {"300 K": 6e+20, "600 K": 1e+21, "900 K": 1e+21}, "seebeck_coefficient_at_that_power_factor_microvolt_per_K": {"300 K": 126, "600 K": 171, "900 K": 218}, "gap_of_these_bands_eV": 4.14}, "ground_state": {"method": "r²SCAN", "program": "dft", "energy_above_hull_meV_per_atom": 92, "magnetic_order": "none"}, "notes_on_the_results": {"notes": ["The bands have a gap of 4.14 eV, against a gap of 4.14 eV without spin–orbit coupling.", "Within 0.3 eV of their top, the valence bands have maxima at the zone-boundary point k = (0, 0, 0.5) (one valley), at Γ (one valley, 0.07 eV lower), at the zone-boundary point k = (0.5, 0.5, 0) (2 valleys, 0.19 eV lower) and at a point near k = (0.01, 0.47, 0) (2 valleys, 0.26 eV lower). Here k is in the reciprocal axes of the conventional cell. Valleys with a barrier of under 15 meV between them count as one.", "The highest power factor is sought among the dopings of 10¹⁷ to 10²¹ per cm³ that give the coefficient the carriers' own sign, and leave the Fermi level within 0.5 eV of the gap. At 900 K it is still rising at one of those limits."]}, "run_times": {"this_property": ["r²SCAN+SOC single point with band energies, 2 runs (9 atoms, 72 k-points): 12 s (bands at 85 k-points) and 19 s (bands at 235 k-points) on 16 vCPUs (AMD EPYC).", "BoltzTraP2, band interpolation and Boltzmann transport (9 atoms, 10 bands, 280 irreducible k-points): 4 s on 4 vCPUs (AMD EPYC).", "BoltzTraP2, band interpolation and search for valleys (9 atoms, 10 bands, 280 irreducible k-points): 2 s on 4 vCPUs (AMD EPYC).", "Together these used 8.7 vCPU-minutes."]}}